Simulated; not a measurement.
{"material": "amorphous SiO₂/largely crystalline HfO₂ with an oxide layer of 75% Th and 25% Mo", "family": "dipole layers between amorphous silica and largely crystalline hafnia", "design": {"dopant": "Mo", "codopant": "Th", "share": 75}, "added_cations_1e14_per_cm2": {"Mo": 1.81, "Th": 5.44}, "method": "Learned potentials made this structure. NEP89 quenched the two films, and PET-MAD relaxed them, and then, with every mass set to 25 u, melted the middle of the stack at 5000 K, held it at 3200 K for 4.5 ps, cooled it to 1400 K in 9 ps and then to 100 K, and relaxed it. r²SCAN at 500 eV (PAW, Γ point, dipole correction) then relaxed it for up to 12 steps, towards 0.12 eV/Å. Atoms tagged 0 stayed where the potentials put them, and those tagged 2 moved as one body. The undoped stacks' and crystalline oxides' values were calculated beforehand in the DFT code, with the same PAW files. A threshold shift is the vacuum step of a blank, which is the same stack with a layer of HfO₂, less this stack's.", "check_against_measurements": "This method missed its check: for six elements, differences between mean shifts were 0.32 V off, where 0.25 was allowed and predicting no change gives 0.44. That supports a large change's direction, and not its size. The other quantities are unchecked. No measured shift was compared for Mo. No measured shift was compared for Th.", "limits": "There is no silicon channel, gate metal or fixed charge, and the layer was put at the interface by hand. The potentials have no explicit long-range electrostatics. PET-MAD's energies favour large dipoles more than r²SCAN's do, so it probably exaggerates differences between layers. The slab's free faces can set its gap. The melt's height is fixed by an assumed volume for each oxide, which the added thickness mostly repeats.", "note": "This is one small glass. Its step scatters from glass to glass by 0.6 to 1.2 V, depending on the layer, so only the mean of many is a prediction. A state's shares are as the DFT code divides it among the atoms, and another division would give other shares.", "zero_of_the_shifts": "The blank only adds HfO₂ to HfO₂, which should shift nothing, yet its vacuum step lies 0.26 ± 0.05 V from that of the stack with no layer, for an unknown cause. So the zero of these shifts is unsure by about that much, and those from the blank were mostly more negative than the measured ones.", "threshold_shift_of_all_cells_V": {"mean": -0.302, "standard_error": 0.068, "cells": 125, "mean_from_the_stack_with_no_layer": -0.033}, "r2SCAN": {"vacuum_step_hafnia_less_silica_eV": -2.448, "slab_gap_eV": 1.656, "highest_filled_state_shares": {"Si": 0.04, "O": 0.96, "Hf": 0.0, "Mo": 0.0, "Th": 0.0}, "lowest_empty_state_shares": {"Si": 0.0, "O": 0.4, "Hf": 0.03, "Mo": 0.55, "Th": 0.02}, "threshold_shift_V": 1.181, "largest_force_left_eV_per_angstrom": 0.104, "dopants": {"Mo": {"effective_coordination_number": 3.9, "oxygen_bond_angstrom": 1.78, "share_of_its_oxygens_on_Si": 0.0, "share_of_its_oxygens_on_Hf": 0.62}, "Th": {"effective_coordination_number": 6.43, "oxygen_bond_angstrom": 2.382, "share_of_its_oxygens_on_Si": 0.22, "share_of_its_oxygens_on_Hf": 0.62}}, "Si_O_Si_bridges": 45, "oxygens_on_one_Si": 7, "O_O_bonds": 0}, "structure_from_the_learned_potentials": {"cell_angstrom": [10.5, 10.5, 30.0], "elements": "Si O Si O O O O O O Si O O Si O O O Si O O O Si O O O Si O O O O O Si O Si Si Si Si Si Si O O O O O Si Si O O O Si O O Si O Si Si O O Si O Si O O O O Si O O O O O Si O O O O Hf O O O O Hf O O Hf O Hf Hf O O O O O Hf O Hf O Hf O Hf Hf Hf O Hf O Hf O Hf O Hf O O Hf O O Hf O Hf O O O O O O Hf Hf Hf Hf O O O O Hf O O O O O O O O O Hf O O O O O O Mo Th O O Th O Th O O O O Th O O O Mo O Th Th O O O", "tags": "11010110011110111000000011111010111100011100100100101001100110111001000112222112122212121111211211121212221122211211221112111221122222221111221211111111111111111111111111", "positions_angstrom": [[8.109, 1.999, 13.408], [10.404, 0.925, 11.216], [9.562, 9.841, 6.521], [8.372, 6.537, 13.377], [8.583, 8.67, 5.913], [10.275, 5.946, 11.788], [2.769, 5.611, 16.754], [3.155, 3.699, 8.076], [9.185, 4.072, 5.817], [3.877, 5.911, 11.523], [4.305, 10.245, 9.959], [2.555, 1.497, 11.635], [7.489, 8.408, 9.821], [2.905, 9.26, 7.809], [3.065, 8.276, 10.271], [6.147, 3.16, 10.313], [2.951, 9.625, 9.361], [1.441, 1.63, 7.512], [7.373, 2.01, 5.996], [2.531, 6.176, 7.526], [7.741, 3.559, 6.448], [5.068, 5.57, 7.806], [2.299, 7.861, 5.586], [6.284, 1.317, 8.268], [3.248, 0.608, 12.811], [1.292, 2.724, 9.783], [8.483, 9.684, 10.179], [4.97, 4.747, 12.062], [8.138, 0.78, 12.344], [8.574, 0.166, 7.538], [4.489, 8.834, 11.056], [7.752, 3.458, 8.103], [9.232, 6.667, 14.74], [7.07, 2.442, 9.179], [6.358, 3.976, 11.711], [8.852, 0.594, 10.88], [7.122, 0.737, 7.011], [2.515, 6.272, 5.909], [0.587, 4.054, 7.532], [9.956, 0.192, 15.323], [6.768, 2.979, 13.01], [3.577, 5.517, 9.963], [2.121, 0.061, 5.608], [1.067, 1.28, 5.943], [8.64, 6.162, 11.793], [4.037, 5.784, 5.432], [10.129, 0.573, 5.609], [1.638, 0.022, 9.643], [3.575, 5.255, 8.361], [0.416, 9.106, 7.033], [9.509, 2.639, 13.85], [7.108, 8.424, 6.612], [7.44, 1.387, 14.778], [5.492, 5.781, 6.246], [1.964, 9.177, 6.483], [7.714, 4.857, 11.536], [6.079, 8.663, 10.514], [1.657, 3.068, 8.248], [7.347, 8.009, 8.172], [1.015, 6.578, 12.639], [8.25, 7.188, 10.62], [6.373, 9.893, 6.453], [4.58, 7.304, 11.883], [2.409, 5.804, 12.341], [1.349, 1.294, 10.573], [0.985, 2.749, 5.234], [1.237, 5.369, 5.361], [8.318, 1.803, 9.963], [6.233, 7.219, 5.98], [6.572, 4.59, 5.92], [0.334, 4.105, 5.931], [5.891, 3.589, 18.703], [1.092, 8.173, 12.71], [2.317, 8.127, 22.945], [0.554, 3.194, 24.76], [4.066, 7.013, 23.232], [5.812, 5.607, 22.746], [9.163, 8.995, 18.254], [4.067, 1.54, 21.182], [7.57, 0.387, 24.697], [5.9, 10.053, 20.784], [4.062, 3.198, 24.759], [0.561, 0.385, 24.703], [4.06, 1.762, 23.234], [0.738, 4.565, 20.633], [0.566, 7.011, 23.239], [9.098, 5.045, 20.613], [7.558, 3.196, 24.756], [7.229, 4.114, 20.962], [4.151, 1.604, 13.742], [6.335, 8.496, 15.272], [0.426, 6.454, 14.338], [9.308, 4.346, 24.334], [1.126, 4.24, 15.295], [5.912, 5.613, 20.51], [2.304, 0.35, 22.749], [0.661, 8.188, 18.876], [5.6, 0.534, 16.205], [5.687, 2.599, 20.446], [2.308, 4.345, 24.334], [2.265, 0.225, 20.594], [5.81, 2.878, 22.939], [5.504, 2.15, 15.075], [4.059, 5.637, 24.7], [0.556, 1.76, 23.232], [4.072, 8.446, 24.76], [8.034, 7.792, 19.471], [7.599, 6.698, 21.185], [5.811, 4.347, 24.328], [7.566, 8.446, 24.758], [5.817, 8.13, 22.937], [3.912, 7.895, 19.392], [9.888, 6.973, 19.969], [9.309, 5.606, 22.753], [2.703, 5.191, 20.564], [5.992, 8.192, 19.62], [9.319, 9.598, 24.33], [9.32, 8.128, 22.945], [2.759, 4.032, 18.88], [8.234, 1.28, 17.829], [4.662, 5.972, 18.835], [0.571, 8.443, 24.766], [7.812, 5.702, 18.896], [4.549, 4.424, 17.401], [0.97, 3.06, 19.083], [7.561, 1.762, 23.228], [5.819, 9.595, 24.329], [2.088, 6.889, 19.588], [0.173, 2.48, 17.289], [5.814, 0.354, 22.746], [7.557, 5.639, 24.706], [7.566, 7.013, 23.233], [4.063, 0.387, 24.702], [2.307, 2.874, 22.949], [9.315, 0.353, 22.742], [2.302, 5.602, 22.75], [3.424, 8.027, 14.886], [2.289, 1.449, 19.01], [4.141, 6.736, 21.153], [0.871, 7.532, 16.86], [0.56, 5.635, 24.711], [2.318, 9.596, 24.334], [7.292, 1.458, 21.096], [9.308, 2.88, 22.94], [0.356, 4.945, 17.884], [0.659, 1.714, 20.922], [9.127, 5.556, 15.923], [3.958, 9.399, 20.825], [1.049, 5.617, 16.415], [3.752, 0.517, 17.498], [4.505, 8.539, 17.414], [1.885, 0.296, 13.706], [8.028, 10.145, 16.234], [2.474, 9.313, 18.819], [0.824, 1.963, 15.141], [7.885, 9.461, 20.641], [6.328, 3.696, 16.193], [9.3, 3.312, 19.464], [2.023, 0.163, 16.248], [9.17, 0.709, 19.985], [4.476, 4.192, 20.954], [0.476, 9.681, 20.271], [4.097, 9.787, 12.422], [4.868, 7.73, 15.831], [3.927, 2.689, 16.464], [1.062, 8.981, 14.801], [8.223, 3.747, 17.424], [9.198, 8.211, 15.225], [5.221, 6.022, 16.116], [5.557, 0.745, 19.259]]}, "structure_after_r2SCAN": {"cell_angstrom": [10.5, 10.5, 30.0], "elements": "Si O Si O O O O O O Si O O Si O O O Si O O O Si O O O Si O O O O O Si O Si Si Si Si Si Si O O O O O Si Si O O O Si O O Si O Si Si O O Si O Si O O O O Si O O O O O Si O O O O Hf O O O O Hf O O Hf O Hf Hf O O O O O Hf O Hf O Hf O Hf Hf Hf O Hf O Hf O Hf O Hf O O Hf O O Hf O Hf O O O O O O Hf Hf Hf Hf O O O O Hf O O O O O O O O O Hf O O O O O O Mo Th O O Th O Th O O O O Th O O O Mo O Th Th O O O", "tags": "11010110011110111000000011111010111100011100100100101001100110111001000112222112122212121111211211121212221122211211221112111221122222221111221211111111111111111111111111", "positions_angstrom": [[8.056, 1.95, 13.305], [10.342, 0.878, 11.153], [9.562, 9.841, 6.521], [8.275, 6.324, 13.187], [8.583, 8.67, 5.913], [10.188, 5.652, 11.596], [2.66, 5.335, 16.526], [3.155, 3.699, 8.076], [9.185, 4.072, 5.817], [3.814, 5.81, 11.518], [4.296, 10.155, 9.957], [2.515, 1.442, 11.528], [7.453, 8.341, 9.799], [2.905, 9.26, 7.809], [3.019, 8.205, 10.251], [5.993, 3.094, 10.225], [2.927, 9.57, 9.361], [1.441, 1.63, 7.512], [7.373, 2.01, 5.996], [2.531, 6.176, 7.526], [7.741, 3.559, 6.448], [5.068, 5.57, 7.806], [2.299, 7.861, 5.586], [6.284, 1.317, 8.268], [3.178, 0.474, 12.652], [1.234, 2.706, 9.764], [8.395, 9.646, 10.16], [4.898, 4.652, 12.059], [8.086, 0.66, 12.331], [8.574, 0.166, 7.538], [4.452, 8.719, 11.026], [7.752, 3.458, 8.103], [9.125, 6.406, 14.547], [7.034, 2.447, 9.16], [6.25, 3.883, 11.615], [8.783, 0.546, 10.847], [7.122, 0.737, 7.011], [2.515, 6.272, 5.909], [0.587, 4.054, 7.532], [9.847, -0.046, 14.979], [6.685, 2.868, 12.897], [3.562, 5.484, 9.951], [2.121, 0.061, 5.608], [1.067, 1.28, 5.943], [8.575, 5.981, 11.61], [4.037, 5.784, 5.432], [10.129, 0.573, 5.609], [1.599, -0.042, 9.613], [3.575, 5.255, 8.361], [0.416, 9.106, 7.033], [9.456, 2.621, 13.653], [7.108, 8.424, 6.612], [7.465, 1.417, 14.743], [5.492, 5.781, 6.246], [1.964, 9.177, 6.483], [7.6, 4.726, 11.331], [6.033, 8.491, 10.507], [1.657, 3.068, 8.248], [7.347, 8.009, 8.172], [0.892, 6.327, 12.453], [8.256, 7.111, 10.526], [6.373, 9.893, 6.453], [4.491, 7.204, 11.91], [2.332, 5.613, 12.274], [1.282, 1.25, 10.496], [0.985, 2.749, 5.234], [1.237, 5.369, 5.361], [8.239, 1.809, 10.015], [6.233, 7.219, 5.98], [6.572, 4.59, 5.92], [0.334, 4.105, 5.931], [5.746, 3.332, 18.465], [0.898, 7.923, 12.48], [2.19, 7.736, 22.594], [0.428, 2.803, 24.409], [3.939, 6.622, 22.881], [5.685, 5.216, 22.395], [9.058, 8.67, 17.964], [3.942, 1.165, 20.834], [7.444, -0.004, 24.346], [5.782, 9.689, 20.423], [3.935, 2.807, 24.408], [0.434, -0.006, 24.352], [3.933, 1.372, 22.883], [0.623, 4.21, 20.312], [0.439, 6.62, 22.888], [8.978, 4.677, 20.276], [7.431, 2.805, 24.405], [7.128, 3.733, 20.658], [3.982, 1.51, 13.61], [6.203, 8.247, 14.889], [0.307, 6.199, 14.135], [9.182, 3.955, 23.982], [1.106, 3.984, 14.998], [5.798, 5.208, 20.149], [2.178, -0.041, 22.397], [0.542, 7.829, 18.586], [5.53, 0.26, 15.846], [5.561, 2.247, 20.118], [2.181, 3.954, 23.982], [2.159, -0.135, 20.243], [5.683, 2.487, 22.587], [5.425, 1.968, 14.852], [3.932, 5.246, 24.349], [0.429, 1.369, 22.88], [3.946, 8.055, 24.409], [7.913, 7.429, 19.13], [7.45, 6.334, 20.835], [5.684, 3.956, 23.976], [7.439, 8.055, 24.407], [5.69, 7.739, 22.586], [3.8, 7.56, 19.042], [9.765, 6.632, 19.688], [9.182, 5.215, 22.402], [2.581, 4.845, 20.239], [5.879, 7.881, 19.243], [9.192, 9.208, 23.978], [9.193, 7.737, 22.594], [2.645, 3.7, 18.565], [8.13, 0.922, 17.564], [4.573, 5.668, 18.492], [0.444, 8.052, 24.415], [7.735, 5.328, 18.567], [4.442, 4.172, 17.088], [0.866, 2.734, 18.749], [7.435, 1.371, 22.876], [5.692, 9.204, 23.978], [1.981, 6.548, 19.281], [0.052, 2.198, 16.948], [5.687, -0.038, 22.395], [7.43, 5.248, 24.354], [7.439, 6.622, 22.882], [3.936, -0.004, 24.351], [2.18, 2.483, 22.597], [9.188, -0.038, 22.391], [2.176, 5.211, 22.399], [3.225, 7.801, 14.577], [2.15, 1.102, 18.668], [4.04, 6.378, 20.802], [0.776, 7.236, 16.586], [0.433, 5.244, 24.359], [2.191, 9.205, 23.983], [7.154, 1.065, 20.741], [9.182, 2.49, 22.589], [0.238, 4.637, 17.598], [0.533, 1.336, 20.604], [9.015, 5.262, 15.679], [3.843, 9.04, 20.488], [0.953, 5.328, 16.143], [3.666, 0.203, 17.164], [4.414, 8.216, 17.054], [1.782, 0.055, 13.426], [7.912, 9.884, 15.898], [2.363, 8.974, 18.468], [0.759, 1.725, 14.816], [7.769, 9.082, 20.327], [6.182, 3.517, 15.98], [9.2, 2.943, 19.14], [1.902, -0.082, 15.947], [9.07, 0.318, 19.672], [4.34, 3.828, 20.647], [0.382, 9.308, 19.984], [4.105, 9.686, 12.38], [4.729, 7.475, 15.43], [3.838, 2.391, 16.226], [0.95, 8.741, 14.557], [8.178, 3.374, 17.089], [9.078, 7.938, 15.058], [5.032, 5.765, 15.708], [5.404, 0.398, 18.896]]}, "run_times": ["melt and quench of 2 cells with the learned potential PET-MAD, 64 runs (170 atoms): 2,316 to 6,025 s each on 4 vCPUs (AMD EPYC, Intel Xeon).", "r²SCAN relaxation, 127 runs (170 atoms): 137 to 1,621 s each on 16 vCPUs (AMD EPYC, Intel Xeon).", "HSE06 single point, 4 runs (170 atoms): 528 to 2,302 s each on 16 vCPUs (AMD EPYC, Intel Xeon)."]}